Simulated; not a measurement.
{"formula": "SrCr2As2", "space_group": "I4/mmm", "property": "shifts of the vibrations at Γ with pressure", "method": {"name": "harmonic modes at Γ, from force constants by displacements in r²SCAN, in cells with 2% less and more volume, with the shape and atoms relaxed, in the same magnetic order", "program": "The DFT code, with our own scripts for the modes and their slopes", "known_error": "In our only test on a metal, Sb, the slope was nearly twice the measured one, while in 14 insulators without moments, half of 62 measured slopes, all under 10 cm⁻¹ per GPa, were met within 0.4."}, "notes": ["A Grüneisen parameter is −d ln ν/d ln V, and a slope is that times the frequency over the bulk modulus, both at zero pressure and 0 K.", "In our tests, two codes' Grüneisen parameters differed by up to 0.15 for lines above 170 cm⁻¹, and mostly by up to 0.4 for those from 90 to 150, and none under 90 was compared. For a line near 90 cm⁻¹ that pressure softens fast, they were −5.9 and −4.4.", "In our tests on 20 non-magnetic metals in r²SCAN, 1.5 times the k-points along each axis changed the highest line's Grüneisen parameter by 3% or less in 18, and by 10 and 14% in the other two.", "The k-points can move a metal's low modes far: in our tests a denser mesh raised one by half in one metal, and made a large imaginary one real in another.", "The remaining notes are on the crystal's structure and ground state.", "r²SCAN can give a metal moments that are too large, or that the real one lacks, and can choose the wrong order.", "r²SCAN's large moments on Cr made several metals' volumes over 5% too large in our tests."], "caution": "Some of these results are doubtful; see the notes after them.", "structure": {"cell": {"a": 4.099, "c": 12.428}, "sites": [["Sr", "2a", 0, 0, 0], ["Cr", "4d", 0, 0.5, 0.25], ["As", "4e", 0, 0, 0.3677]], "relaxed_in": "r²SCAN", "starting_structure": "a calculated one from the Materials Project"}, "values": {"highest_mode_slope_cm-1_per_GPa": 5.0, "highest_mode_gruneisen_parameter": 1.13, "least_gruneisen_parameter_of_modes_from_50_cm-1": 0.8, "modes": [{"frequency_cm-1": 98, "symmetry": "Eu", "allowed_in": "infrared", "gruneisen_parameter": 3.1, "slope_cm-1_per_GPa": 5.3, "kinetic_energy_and_motion": "Sr 74%"}, {"frequency_cm-1": 113, "symmetry": "Eg", "allowed_in": "Raman", "gruneisen_parameter": 0.8, "slope_cm-1_per_GPa": 1.6, "kinetic_energy_and_motion": "As 68%, Cr 32%"}, {"frequency_cm-1": 115, "symmetry": "A2u", "allowed_in": "infrared", "gruneisen_parameter": 2.4, "slope_cm-1_per_GPa": 4.7, "kinetic_energy_and_motion": "Sr 74%, As 19%"}, {"frequency_cm-1": 175, "symmetry": "A1g", "allowed_in": "Raman", "gruneisen_parameter": 1.09, "slope_cm-1_per_GPa": 3.3, "kinetic_energy_and_motion": "As 100%"}, {"frequency_cm-1": 213, "symmetry": "B1g", "allowed_in": "Raman", "gruneisen_parameter": 1.13, "slope_cm-1_per_GPa": 4.2, "kinetic_energy_and_motion": "Cr 100%"}, {"frequency_cm-1": 246, "symmetry": "A2u", "allowed_in": "infrared", "gruneisen_parameter": 1.11, "slope_cm-1_per_GPa": 4.7, "kinetic_energy_and_motion": "Cr 63%, As 37%; stretches Cr–As"}, {"frequency_cm-1": 247, "symmetry": "Eu", "allowed_in": "infrared", "gruneisen_parameter": 1.05, "slope_cm-1_per_GPa": 4.5, "kinetic_energy_and_motion": "Cr 55%, As 44%; stretches Cr–As"}, {"frequency_cm-1": 256, "symmetry": "Eg", "allowed_in": "Raman", "gruneisen_parameter": 1.13, "slope_cm-1_per_GPa": 5.0, "kinetic_energy_and_motion": "Cr 68%, As 32%; stretches Cr–As"}], "bulk_modulus_GPa": 58, "percent_change_of_axes_for_1_percent_of_volume": {"a": 0.29, "c": 0.43}}, "ground_state": {"method": "r²SCAN", "program": "dft", "energy_above_hull_meV_per_atom": 0, "magnetic_order": "antiferromagnetic"}, "notes_on_the_results": {"notes": ["If it's really a metal, free electrons largely hide the infrared lines.", "A separate calculation of its harmonic spectrum, by frozen waves, found no imaginary mode at its own wavevectors."]}, "run_times": {"this_property": ["r²SCAN relaxation in a fixed cell, 7 runs (10 atoms, 432 k-points, spin-polarised): from 11 s (2 steps) to 32 s (3 steps) on 16 vCPUs, summing to 2.1 min.", "r²SCAN finite-difference Γ-point phonons with their ground state, 3 runs (10 atoms, 432 k-points, spin-polarised): 6.8 to 7.2 min each on 16 vCPUs (AMD EPYC), summing to 21 min.", "Together these used 6.1 vCPU-hours."]}}